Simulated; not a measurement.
{"formula": "Cs3RbCu2P2", "space_group": "Pm", "property": "orbital make-up of the electronic states", "method": {"name": "r²SCAN+rVV10, with Löwdin's projections of the states", "program": "our DFT code", "known_error": "In our tests on 61 crystals, our DFT code and VASP agreed within 0.05 eV on a centre and 1 point on a share nine times in ten, but another choice of orbitals often changes a share by 10 to 60% of itself, and typically moves a centre by 0.1 eV, or by 0.3 for an early metal's d and 0.7 for a metal's p."}, "notes": ["Our DFT code projects the states on free atoms' orbitals, made orthogonal by Löwdin's method, and our own script averages over energy, so counts and shares are approximate.", "A shell's centre is the mean energy of the middle 80% of its filled states, over all its element's atoms, and its marks are the means around their 10% and 90% points. Its count includes its share of the bonds, so a formally empty shell has one too.", "Energies are from the valence-band top, and states are counted down to −12 eV, or −17 for Cs 5p, Rb 4p and P 3p. A shell may have gaps between its marks, so its centre is a mean and needn't be a level. Weight in a distant band can pull a mark far out, and the centre too.", "The shares of the highest filled and the lowest empty state are means over any states that are degenerate with them. Those within 0.3 eV can differ, since a flatter band nearby can outweigh that state.", "The empty d shell of Cs isn't projected on, so the other atoms' shares take in part of that weight.", "These states are calculated without spin–orbit coupling, which would split Cs 5p and Rb 4p."], "caution": "Some of these results are doubtful; see the notes after them.", "structure": {"cell": {"a": 6.276, "b": 6.136, "c": 6.919, "beta": 111.01}, "sites": [["Cs", "1a", 0, 0, 0], ["Cs", "1a", 0.3501, 0, 0.6751], ["Cs", "1b", 0.0841, 0.5, 0.3435], ["Rb", "1b", 0.743, 0.5, 0.666], ["Cu", "2c", 0.543, 0.2475, 0.1769], ["P", "1a", 0.7428, 0, 0.403], ["P", "1b", 0.3585, 0.5, 0.9478]], "relaxed_in": "r²SCAN+rVV10", "starting_structure": "a calculated one from the Open Quantum Materials Database"}, "values": {"filled_shells": {"Cs 5p": {"electrons_per_atom": 5.9, "centre_eV": -10.12, "lower_mark_eV": -10.9, "upper_mark_eV": -9.4}, "Rb 4p": {"electrons_per_atom": 6.0, "centre_eV": -12.77, "lower_mark_eV": -12.8, "upper_mark_eV": -12.6}, "Cu 3d": {"electrons_per_atom": 9.8, "centre_eV": -2.29, "lower_mark_eV": -3.2, "upper_mark_eV": -1.4}, "P 3p": {"electrons_per_atom": 4.7, "centre_eV": -1.79, "lower_mark_eV": -3.7, "upper_mark_eV": -0.4}}, "shares_within_0.3_eV_of_the_valence_band_top_percent": {"P 3p": 61, "Cu 3d": 24, "the rest": 16}, "shares_within_0.3_eV_of_the_conduction_band_bottom_percent": {"P 3p": 5, "Cu 3d": 1, "the rest": 95}, "shares_of_the_highest_filled_state_percent": {"P 3p": 65, "Cu 3d": 22, "the rest": 12}, "shares_of_the_lowest_empty_state_percent": {"P 3p": 4, "the rest": 96}}, "ground_state": {"method": "r²SCAN+rVV10", "program": "our DFT code", "energy_above_hull_meV_per_atom": 4, "magnetic_order": "none"}, "notes_on_the_results": {"notes": ["The highest energy at which Cs 5p holds most of the states is −9.22 eV, with no empty range between that and the next filled states. The highest energy at which Rb 4p holds most of the states is −12.72 eV, and the next band begins 1.65 eV above that.", "The rest of the states lies in shells that aren't named, such as most elements' outer s, or in no orbital, as between the atoms. At the conduction-band bottom it is so large that the named shells are a poor description. Most metals' empty p shells aren't projected on, so their neighbours' counts and shares take in part of that weight.", "The remaining notes are on the crystal's structure and ground state.", "At its size, the gap in r²SCAN+rVV10 is typically 20 to 40% too narrow, by our tests, and can be under half the real one."]}, "run_times": {"this_property": ["Our DFT code, r²SCAN+rVV10 single point with density of states (8 atoms, 5×5×5 k-mesh, 810-point k-mesh for the density of states): 22 s on 16 vCPUs (AMD EPYC)."]}}